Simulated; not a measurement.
{"material": "ScRh on GaAs(110)", "family": "metallic compounds on III–V and II–VI semiconductors", "design": {"semiconductor": "GaAs", "face": "(110)", "contact": "ScRh"}, "name": "ScRh on GaAs(110)", "semiconductor": "GaAs", "semiconductor_face": "(110)", "contact": "ScRh", "contact_structure": "relaxed from COD 2310892", "contact_space_group": "Pm-3m", "spin": "none, so any magnetic order is left out", "terminating_element": null, "segregated_element": null, "method": "Periodic cells of alternating semiconductor and contact, each with two interfaces and its own orientation of the contact, which takes the strain. The learned potential PET-MAD chose each cell's endings and arrangement. Our DFT code then relaxed all but the semiconductor's middle in r²SCAN (PAW, 480 eV). A barrier joins r²SCAN's Fermi level to the bulk's HSE06 band edges through the electrostatic potential in that middle, with spin–orbit coupling in the valence edge. It and the interface energy are means of the cell's two interfaces. The interface energy is against the bulk semiconductor and the strained contact, whose strain energy is the learned potential's, at the chemical potentials given, which are in the middle of any range that is left free, and against the pure element for any added atoms. That with no reservoir has each cell at the potentials that favour it least, of those that the two crystals allow. A relaxation has settled once its forces are under 0.12 eV/Å and the next step promises under 0.03 eV, or once they are under 0.35 eV/Å and two steps have gained under 0.03 eV.", "check_against_measurements": {"summary": "This method failed its comparison with measurements on such contacts. Against 47 published barriers of cleanly laid contacts on III–V crystals, nearly all pure metals and two on an antimony-covered face, it was 0.30 eV off (root mean square), and 0.19 eV too low on average. The difference between two contacts on one crystal was 0.22 eV off, which is worse than the 0.17 eV of predicting none, though the difference between two semiconductors under one metal did beat that. These compounds, the ordered alloys and interface energies are unchecked. So these values are this method's, and aren't known to be a real contact's.", "properties": {}}, "notes": ["arsenic's chemical potential is against its layers as r²SCAN relaxed them, which lie much further apart than in grey arsenic", "every interface is clean and at 0 K; the search lets the outer 3 to 4 Å of each crystal mix, which for a reactive metal can take up most or all of the contact, as that may be only 11 Å thick", "the search is short and can miss the lowest arrangement, and the barriers have no image lowering or band bending", "the k-mesh is shifted to leave out the zone's centre, so states at a band's very edge aren't sampled; a negative barrier means that the Fermi level lies in the band, and its size is rough", "VASP supplied the band edges' small steps from the k-mesh to the true extrema, and the spin–orbit shift"], "caution": "Some of these results are doubtful; see the notes after them.", "electron_barrier_eV": 0.36, "hole_barrier_eV": 0.87, "hse06_band_gap_eV": 1.23, "interface_energy_J_per_m2": 0.45, "interface_energy_with_no_reservoir_J_per_m2": 1.1, "values_are": "means over the cells", "cells_without_a_result": 0, "barrier_standard_error_eV": 0.07, "barrier_standard_error_is": "from these cells' scatter", "chemical_potentials_against_the_elements_eV": {"Ga": -0.45, "As": -0.45, "Sc": -1.09, "Rh": -1.09}, "cells": [{"contact_face": "(100)", "contact_strains_percent": [2.0, -3.8], "area_angstrom2": 91.0, "formula": "As49Ga47Rh36Sc41", "electron_barrier_eV": 0.55, "hole_barrier_eV": 0.67, "interface_energy_J_per_m2": 0.31, "rough_electron_barriers_at_the_semiconductors_upper_and_lower_faces_from_the_field_in_its_middle_eV": [0.62, 0.49], "k_mesh": [4, 2, 1], "largest_force_eV_per_angstrom": 0.087, "relaxation_settled": true, "thickest_mixed_layer_angstrom": 0.6, "contact_atoms": 77, "contact_atoms_over_3.6_angstrom_from_the_semiconductors": 41, "structure_from_the_learned_potential": {"lattice_angstrom": [[4.01, 5.671, 0.0], [-12.029, 5.671, 0.0], [5.652, -1.942, 38.206]], "species": ["Sc", "Sc", "Sc", "Sc", "Sc", "Sc", "Sc", "Sc", "Sc", "Rh", "Rh", "Rh", "Rh", "Rh", "Rh", "Rh", "Rh", "Rh", "Ga", "Ga", "Sc", "Sc", "Sc", "Sc", "Sc", "Sc", "Sc", "As", "As", "As", "As", "As", "Ga", "As", "Ga", "Ga", "Ga", "Ga", "Ga", "Ga", "Ga", "As", "As", "As", "As", "Ga", "As", "Ga", "As", "Ga", "As", "Ga", "As", "Ga", "As", "Ga", "As", "Ga", "As", "Ga", "As", "Ga", "As", "Ga", "As", "Ga", "As", "Ga", "As", "Ga", "As", "Ga", "As", "Ga", "As", "Ga", "As", "Ga", "As", "Ga", "As", "Ga", "As", "Ga", "As", "Ga", "As", "Ga", "As", "Ga", "As", "Ga", "As", "Ga", "As", "Ga", "As", "Ga", "As", "Ga", "As", "As", "As", "As", "As", "Ga", "Ga", "Ga", "Ga", "Ga", "Ga", "Ga", "Ga", "As", "As", "As", "As", "As", "As", "As", "Sc", "Sc", "Sc", "Sc", "Sc", "Sc", "Sc", "Ga", "Rh", "Rh", "Rh", "Rh", "Rh", "Rh", "Rh", "Rh", "Rh", "Sc", "Sc", "Sc", "Sc", "Sc", "Sc", "Sc", "Sc", "Sc", "Rh", "Rh", "Rh", "Rh", "Rh", "Rh", "Rh", "Rh", "Rh", "Sc", "Sc", "Sc", "Sc", "Sc", "Sc", "Sc", "Sc", "Sc", "Rh", "Rh", "Rh", "Rh", "Rh", "Rh", "Rh", "Rh", "Rh"], "cartesian_positions_angstrom": [[2.942, 6.445, -15.853], [-9.519, 8.966, -15.856], [-3.706, 4.568, -15.827], [-6.378, 8.363, -15.817], [-0.612, 3.93, -15.828], [-3.259, 7.729, -15.806], [-0.152, 7.098, -15.814], [-9.947, 5.823, -15.788], [-6.828, 5.191, -15.769], [-5.012, 6.453, -14.225], [-8.18, 7.099, -14.198], [-7.735, 10.279, -14.205], [1.106, 5.198, -14.19], [-2.4, 2.679, -14.159], [0.631, 2.043, -14.155], [-1.869, 5.82, -14.141], [-4.557, 9.632, -14.146], [-5.455, 3.268, -14.129], [-9.642, 8.93, -12.962], [-3.614, 4.53, -12.8], [2.782, 6.375, -12.61], [-6.449, 8.279, -12.591], [-3.267, 7.49, -12.495], [-9.934, 5.991, -12.46], [-0.63, 3.934, -12.491], [-0.175, 7.232, -12.371], [-6.32, 5.167, -12.361], [-4.437, 9.632, -11.513], [-7.984, 9.997, -11.509], [-2.026, 1.728, -10.169], [-6.02, 6.951, -10.164], [-1.935, 7.075, -10.126], [-3.912, 5.442, -10.234], [-10.024, 7.319, -10.072], [0.093, 5.5, -10.158], [-8.133, 5.737, -9.766], [-0.028, 0.32, -9.716], [-6.026, 8.416, -8.084], [-1.98, 8.447, -8.075], [-2.009, 2.893, -7.997], [-10.025, 8.562, -7.967], [-4.017, 4.261, -8.069], [0.024, 4.299, -8.025], [-8.004, 9.924, -7.987], [-8.041, 4.153, -7.951], [-8.019, 5.671, -6.015], [-6.015, 7.088, -6.015], [-4.01, 5.671, -6.015], [-2.005, 7.088, -6.015], [0.0, 0.0, -6.015], [-10.024, 7.088, -6.015], [0.0, 5.671, -6.015], [-2.005, 1.418, -6.015], [-6.015, 8.506, -4.01], [-8.019, 4.253, -4.01], [-6.015, 2.835, -4.01], [-4.01, 4.253, -4.01], [2.005, 2.835, -4.01], [-8.019, 9.924, -4.01], [-2.005, 2.835, -4.01], [0.0, 4.253, -4.01], [-8.019, 5.671, -2.005], [-6.015, 7.088, -2.005], [-4.01, 5.671, -2.005], [-2.005, 7.088, -2.005], [-12.029, 5.671, -2.005], [-10.024, 7.088, -2.005], [0.0, 5.671, -2.005], [-2.005, 1.418, -2.005], [-6.015, 8.506, 0.0], [-8.019, 4.253, 0.0], [-6.015, 2.835, 0.0], [-4.01, 4.253, 0.0], [2.005, 2.835, 0.0], [-8.019, 9.924, 0.0], [-2.005, 2.835, 0.0], [0.0, 4.253, 0.0], [-8.019, 5.671, 2.005], [-6.015, 7.088, 2.005], [-4.01, 5.671, 2.005], [-2.005, 7.088, 2.005], [0.0, 0.0, 2.005], [-10.024, 7.088, 2.005], [0.0, 5.671, 2.005], [-2.005, 1.418, 2.005], [-6.015, 8.506, 4.01], [-8.019, 4.253, 4.01], [-6.015, 2.835, 4.01], [-4.01, 4.253, 4.01], [-10.024, 8.506, 4.01], [-8.019, 9.924, 4.01], [-2.005, 2.835, 4.01], [0.0, 4.253, 4.01], [-8.019, 5.671, 6.015], [-6.015, 7.088, 6.015], [-4.01, 5.671, 6.015], [-2.005, 7.088, 6.015], [0.0, 0.0, 6.015], [-10.024, 7.088, 6.015], [0.0, 5.671, 6.015], [-2.005, 1.418, 6.015], [-8.008, 9.887, 7.967], [0.035, 4.276, 7.982], [-4.043, 4.155, 7.993], [-8.024, 4.291, 8.056], [-1.971, 2.873, 8.005], [-9.999, 8.482, 8.024], [-2.098, 8.472, 8.052], [-5.961, 8.47, 8.086], [-8.002, 11.487, 9.787], [0.022, 5.903, 9.78], [-4.086, 5.436, 10.012], [-8.081, 5.564, 10.189], [-10.001, 7.136, 10.035], [-1.994, 1.658, 10.163], [-2.143, 7.111, 10.168], [-5.901, 7.08, 10.167], [-8.066, 9.668, 11.5], [0.324, 4.486, 11.734], [-4.433, 4.182, 12.382], [-3.869, 6.884, 12.477], [-1.85, 3.374, 12.519], [-0.657, 6.975, 12.562], [-10.192, 8.162, 12.542], [-7.288, 4.434, 12.637], [2.467, 5.862, 12.626], [-6.885, 7.682, 12.632], [-6.394, 10.787, 13.004], [-5.131, 8.887, 14.233], [-8.698, 6.395, 14.237], [-5.644, 5.79, 14.236], [-8.331, 9.536, 14.25], [-2.597, 5.219, 14.254], [0.541, 4.543, 14.28], [0.178, 1.324, 14.285], [-2.148, 8.267, 14.318], [-2.904, 1.919, 14.4], [-4.292, 3.869, 15.858], [-1.163, 3.262, 15.878], [-10.095, 8.297, 15.864], [-0.758, 6.386, 15.898], [-3.855, 7.026, 15.906], [2.383, 5.752, 15.908], [-6.958, 7.665, 15.904], [-7.415, 4.517, 15.916], [-6.52, 10.812, 15.921], [-2.526, 5.132, 17.533], [-2.965, 2.001, 17.55], [0.596, 4.508, 17.521], [-5.637, 5.759, 17.531], [-2.067, 8.3, 17.545], [-8.755, 6.401, 17.529], [-5.189, 8.926, 17.533], [0.158, 1.362, 17.536], [-8.311, 9.55, 17.517], [-4.294, 3.878, 19.151], [-0.732, 6.401, 19.15], [-1.18, 3.252, 19.153], [-7.416, 4.508, 19.14], [-3.85, 7.026, 19.138], [-6.532, 10.816, 19.145], [-6.975, 7.66, 19.137], [2.38, 5.776, 19.146], [-10.095, 8.298, 19.132], [-2.515, 5.14, 20.767], [-2.956, 1.998, 20.795], [0.604, 4.51, 20.764], [-5.644, 5.772, 20.758], [-2.074, 8.293, 20.782], [-8.763, 6.409, 20.75], [-5.206, 8.917, 20.744], [0.157, 1.368, 20.769], [-8.311, 9.553, 20.756]]}, "structure_relaxed_in_r2scan": {"lattice_angstrom": [[4.01, 5.671, 0.0], [-12.029, 5.671, 0.0], [5.642, -1.957, 38.226]], "species": ["Sc", "Sc", "Sc", "Sc", "Sc", "Sc", "Sc", "Sc", "Sc", "Rh", "Rh", "Rh", "Rh", "Rh", "Rh", "Rh", "Rh", "Rh", "Ga", "Ga", "Sc", "Sc", "Sc", "Sc", "Sc", "Sc", "Sc", "As", "As", "As", "As", "As", "Ga", "As", "Ga", "Ga", "Ga", "Ga", "Ga", "Ga", "Ga", "As", "As", "As", "As", "Ga", "As", "Ga", "As", "Ga", "As", "Ga", "As", "Ga", "As", "Ga", "As", "Ga", "As", "Ga", "As", "Ga", "As", "Ga", "As", "Ga", "As", "Ga", "As", "Ga", "As", "Ga", "As", "Ga", "As", "Ga", "As", "Ga", "As", "Ga", "As", "Ga", "As", "Ga", "As", "Ga", "As", "Ga", "As", "Ga", "As", "Ga", "As", "Ga", "As", "Ga", "As", "Ga", "As", "Ga", "As", "As", "As", "As", "As", "Ga", "Ga", "Ga", "Ga", "Ga", "Ga", "Ga", "Ga", "As", "As", "As", "As", "As", "As", "As", "Sc", "Sc", "Sc", "Sc", "Sc", "Sc", "Sc", "Ga", "Rh", "Rh", "Rh", "Rh", "Rh", "Rh", "Rh", "Rh", "Rh", "Sc", "Sc", "Sc", "Sc", "Sc", "Sc", "Sc", "Sc", "Sc", "Rh", "Rh", "Rh", "Rh", "Rh", "Rh", "Rh", "Rh", "Rh", "Sc", "Sc", "Sc", "Sc", "Sc", "Sc", "Sc", "Sc", "Sc", "Rh", "Rh", "Rh", "Rh", "Rh", "Rh", "Rh", "Rh", "Rh"], "cartesian_positions_angstrom": [[2.946, 6.444, -15.87], [-9.512, 8.97, -15.866], [-3.698, 4.581, -15.829], [-6.365, 8.368, -15.822], [-0.604, 3.931, -15.844], [-3.256, 7.739, -15.828], [-0.145, 7.108, -15.827], [-9.937, 5.827, -15.797], [-6.812, 5.199, -15.787], [-5.003, 6.46, -14.224], [-8.17, 7.096, -14.222], [-7.725, 10.288, -14.207], [1.108, 5.22, -14.212], [-2.385, 2.682, -14.17], [0.65, 2.038, -14.174], [-1.868, 5.842, -14.159], [-4.538, 9.656, -14.147], [-5.444, 3.284, -14.152], [-9.621, 8.965, -13.008], [-3.597, 4.542, -12.819], [2.797, 6.374, -12.615], [-6.45, 8.257, -12.575], [-3.249, 7.491, -12.506], [-9.91, 6.004, -12.472], [-0.622, 3.955, -12.518], [-0.174, 7.269, -12.378], [-6.293, 5.141, -12.358], [-4.433, 9.622, -11.518], [-7.997, 9.987, -11.504], [-2.035, 1.713, -10.168], [-6.043, 6.934, -10.146], [-1.948, 7.078, -10.111], [-3.914, 5.44, -10.231], [-10.037, 7.282, -10.039], [0.069, 5.477, -10.173], [-8.152, 5.716, -9.763], [-0.049, 0.312, -9.702], [-6.026, 8.416, -8.089], [-1.981, 8.45, -8.08], [-2.009, 2.892, -7.999], [-10.034, 8.564, -7.964], [-4.02, 4.262, -8.053], [0.014, 4.299, -8.011], [-8.005, 9.922, -7.984], [-8.037, 4.155, -7.94], [-8.019, 5.671, -6.015], [-6.015, 7.088, -6.015], [-4.01, 5.671, -6.015], [-2.005, 7.088, -6.015], [0.0, 0.0, -6.015], [-10.024, 7.088, -6.015], [0.0, 5.671, -6.015], [-2.005, 1.418, -6.015], [-6.015, 8.506, -4.01], [-8.019, 4.253, -4.01], [-6.015, 2.835, -4.01], [-4.01, 4.253, -4.01], [2.005, 2.835, -4.01], [-8.019, 9.924, -4.01], [-2.005, 2.835, -4.01], [0.0, 4.253, -4.01], [-8.019, 5.671, -2.005], [-6.015, 7.088, -2.005], [-4.01, 5.671, -2.005], [-2.005, 7.088, -2.005], [-12.029, 5.671, -2.005], [-10.024, 7.088, -2.005], [0.0, 5.671, -2.005], [-2.005, 1.418, -2.005], [-6.015, 8.506, 0.0], [-8.019, 4.253, 0.0], [-6.015, 2.835, 0.0], [-4.01, 4.253, 0.0], [2.005, 2.835, 0.0], [-8.019, 9.924, 0.0], [-2.005, 2.835, 0.0], [0.0, 4.253, 0.0], [-8.019, 5.671, 2.005], [-6.015, 7.088, 2.005], [-4.01, 5.671, 2.005], [-2.005, 7.088, 2.005], [0.0, 0.0, 2.005], [-10.024, 7.088, 2.005], [0.0, 5.671, 2.005], [-2.005, 1.418, 2.005], [-6.015, 8.506, 4.01], [-8.019, 4.253, 4.01], [-6.015, 2.835, 4.01], [-4.01, 4.253, 4.01], [-10.024, 8.506, 4.01], [-8.019, 9.924, 4.01], [-2.005, 2.835, 4.01], [0.0, 4.253, 4.01], [-8.019, 5.671, 6.015], [-6.015, 7.088, 6.015], [-4.01, 5.671, 6.015], [-2.005, 7.088, 6.015], [0.0, 0.0, 6.015], [-10.024, 7.088, 6.015], [0.0, 5.671, 6.015], [-2.005, 1.418, 6.015], [-8.011, 9.887, 7.964], [0.044, 4.278, 7.98], [-4.039, 4.169, 7.992], [-8.021, 4.316, 8.031], [-1.968, 2.881, 8.008], [-9.999, 8.47, 8.04], [-2.104, 8.492, 8.037], [-5.946, 8.49, 8.08], [-8.021, 11.491, 9.789], [0.014, 5.91, 9.771], [-4.09, 5.504, 9.99], [-8.06, 5.512, 10.228], [-10.0, 7.1, 10.02], [-2.002, 1.658, 10.163], [-2.134, 7.136, 10.135], [-5.929, 7.108, 10.135], [-8.049, 9.658, 11.503], [0.329, 4.48, 11.726], [-4.384, 4.245, 12.358], [-3.842, 6.93, 12.472], [-1.805, 3.329, 12.572], [-0.634, 7.06, 12.517], [-10.2, 8.145, 12.524], [-7.308, 4.417, 12.671], [2.469, 5.843, 12.639], [-6.863, 7.686, 12.633], [-6.412, 10.755, 13.038], [-5.118, 8.862, 14.255], [-8.706, 6.39, 14.238], [-5.623, 5.75, 14.209], [-8.325, 9.53, 14.266], [-2.629, 5.162, 14.258], [0.505, 4.537, 14.289], [0.161, 1.333, 14.294], [-2.144, 8.218, 14.327], [-2.934, 1.893, 14.418], [-4.309, 3.838, 15.866], [-1.18, 3.244, 15.893], [-10.105, 8.289, 15.852], [-0.766, 6.365, 15.903], [-3.862, 7.001, 15.896], [2.376, 5.741, 15.908], [-6.959, 7.655, 15.911], [-7.417, 4.511, 15.92], [-6.517, 10.805, 15.916], [-2.536, 5.12, 17.527], [-2.975, 1.987, 17.558], [0.593, 4.502, 17.517], [-5.636, 5.746, 17.526], [-2.074, 8.288, 17.546], [-8.753, 6.396, 17.524], [-5.19, 8.916, 17.533], [0.158, 1.348, 17.534], [-8.308, 9.538, 17.508], [-4.3, 3.869, 19.162], [-0.739, 6.39, 19.156], [-1.182, 3.242, 19.158], [-7.422, 4.499, 19.144], [-3.856, 7.022, 19.14], [-6.534, 10.807, 19.15], [-6.981, 7.653, 19.143], [2.382, 5.77, 19.147], [-10.098, 8.291, 19.128], [-2.516, 5.131, 20.775], [-2.959, 1.988, 20.805], [0.607, 4.502, 20.764], [-5.649, 5.759, 20.766], [-2.074, 8.28, 20.796], [-8.765, 6.402, 20.762], [-5.211, 8.906, 20.757], [0.161, 1.361, 20.78], [-8.314, 9.544, 20.766]]}}, {"contact_face": "(110)", "contact_strains_percent": [2.0, 2.0], "area_angstrom2": 45.5, "formula": "As29Ga27Rh15Sc18", "electron_barrier_eV": 0.22, "hole_barrier_eV": 1.0, "interface_energy_J_per_m2": 0.48, "rough_electron_barriers_at_the_semiconductors_upper_and_lower_faces_from_the_field_in_its_middle_eV": [0.04, 0.41], "k_mesh": [6, 4, 1], "largest_force_eV_per_angstrom": 0.095, "relaxation_settled": true, "thickest_mixed_layer_angstrom": 2.3, "contact_atoms": 33, "contact_atoms_over_3.6_angstrom_from_the_semiconductors": 15, "structure_from_the_learned_potential": {"lattice_angstrom": [[0.0, 5.671, 0.0], [-8.019, 0.0, 0.0], [-0.82, 2.278, 40.222]], "species": ["Sc", "Sc", "Sc", "Rh", "Rh", "Rh", "Rh", "Rh", "As", "Sc", "Sc", "Sc", "As", "Ga", "As", "Ga", "Ga", "As", "As", "Ga", "As", "As", "Ga", "Ga", "Ga", "Ga", "As", "As", "Ga", "As", "Ga", "As", "Ga", "As", "Ga", "As", "Ga", "As", "Ga", "As", "Ga", "As", "Ga", "As", "Ga", "As", "Ga", "As", "Ga", "As", "Ga", "As", "Ga", "As", "Ga", "As", "As", "Ga", "As", "Ga", "Ga", "As", "Ga", "As", "Sc", "As", "Sc", "Sc", "Rh", "As", "Ga", "Rh", "Sc", "Rh", "Rh", "Sc", "Sc", "Sc", "Sc", "Sc", "Rh", "Rh", "Rh", "Sc", "Sc", "Sc", "Rh", "Rh", "Rh"], "cartesian_positions_angstrom": [[-2.302, 5.275, -18.659], [-4.894, 3.407, -18.609], [-7.56, 1.454, -18.546], [-2.242, 2.471, -18.548], [-4.918, 0.565, -18.551], [-7.597, 4.278, -18.49], [-6.201, 2.505, -16.46], [-3.404, 4.35, -16.485], [-0.811, 5.592, -16.446], [-3.626, 1.592, -16.292], [-6.068, 5.152, -16.235], [-0.772, 2.926, -16.114], [-5.932, 1.461, -14.22], [-3.802, 5.311, -14.198], [-2.046, 1.57, -13.963], [-0.05, 5.821, -13.93], [-5.985, 2.8, -12.099], [-8.014, 4.216, -12.067], [-4.017, 4.266, -12.006], [-2.042, 2.853, -11.922], [-6.022, 1.427, -10.057], [-1.986, 1.392, -9.986], [-7.996, 5.646, -10.037], [-4.021, 5.698, -10.004], [-6.016, 2.834, -8.022], [-1.999, 2.836, -8.003], [-4.01, 4.249, -8.027], [-8.015, 4.249, -8.025], [-4.01, 0.0, -6.015], [-6.015, 1.418, -6.015], [0.0, 0.0, -6.015], [-2.005, 1.418, -6.015], [-2.005, 2.835, -4.01], [-4.01, 4.253, -4.01], [-6.015, 2.835, -4.01], [0.0, 4.253, -4.01], [0.0, 0.0, -2.005], [-2.005, 1.418, -2.005], [-4.01, 0.0, -2.005], [-6.015, 1.418, -2.005], [-6.015, 2.835, 0.0], [0.0, 4.253, 0.0], [-2.005, 2.835, 0.0], [-4.01, 4.253, 0.0], [-4.01, 0.0, 2.005], [-6.015, 1.418, 2.005], [0.0, 0.0, 2.005], [-2.005, 1.418, 2.005], [-2.005, 2.835, 4.01], [-4.01, 4.253, 4.01], [-6.015, 2.835, 4.01], [0.0, 4.253, 4.01], [0.0, 0.0, 6.015], [-2.005, 1.418, 6.015], [-4.01, 0.0, 6.015], [-6.015, 1.418, 6.015], [-4.05, 4.263, 8.027], [-2.03, 2.891, 7.92], [-8.011, 4.293, 8.118], [-6.011, 2.804, 8.043], [-4.005, 5.57, 10.081], [-2.152, 1.511, 9.896], [-0.191, 5.665, 10.359], [-5.752, 1.678, 10.32], [-0.025, 2.916, 10.623], [-3.726, 4.844, 12.429], [-3.316, 2.072, 12.425], [-6.318, 5.785, 12.566], [-5.888, 2.837, 12.755], [-0.704, 1.57, 12.92], [-0.378, 4.041, 13.108], [-4.45, 0.969, 14.82], [-4.46, 3.782, 14.929], [-1.743, 2.871, 15.0], [-7.046, 4.705, 15.061], [-1.817, 5.708, 14.898], [-7.045, 1.908, 15.06], [-0.431, 3.792, 17.218], [-5.733, 5.687, 17.202], [-3.094, 1.895, 17.15], [-0.43, 0.924, 17.189], [-5.751, 2.873, 17.235], [-3.081, 4.735, 17.142], [-7.099, 1.881, 19.44], [-4.408, 3.794, 19.408], [-1.733, 5.667, 19.433], [-7.1, 4.726, 19.433], [-4.417, 0.959, 19.364], [-1.74, 2.833, 19.42]]}, "structure_relaxed_in_r2scan": {"lattice_angstrom": [[0.0, 5.671, 0.0], [-8.019, 0.0, 0.0], [-0.795, 2.238, 40.217]], "species": ["Sc", "Sc", "Sc", "Rh", "Rh", "Rh", "Rh", "Rh", "As", "Sc", "Sc", "Sc", "As", "Ga", "As", "Ga", "Ga", "As", "As", "Ga", "As", "As", "Ga", "Ga", "Ga", "Ga", "As", "As", "Ga", "As", "Ga", "As", "Ga", "As", "Ga", "As", "Ga", "As", "Ga", "As", "Ga", "As", "Ga", "As", "Ga", "As", "Ga", "As", "Ga", "As", "Ga", "As", "Ga", "As", "Ga", "As", "As", "Ga", "As", "Ga", "Ga", "As", "Ga", "As", "Sc", "As", "Sc", "Sc", "Rh", "As", "Ga", "Rh", "Sc", "Rh", "Rh", "Sc", "Sc", "Sc", "Sc", "Sc", "Rh", "Rh", "Rh", "Sc", "Sc", "Sc", "Rh", "Rh", "Rh"], "cartesian_positions_angstrom": [[-2.307, 5.286, -18.66], [-4.895, 3.404, -18.611], [-7.559, 1.42, -18.551], [-2.232, 2.456, -18.561], [-4.911, 0.555, -18.558], [-7.6, 4.251, -18.473], [-6.19, 2.517, -16.464], [-3.355, 4.319, -16.46], [-0.822, 5.508, -16.41], [-3.602, 1.64, -16.297], [-6.062, 5.14, -16.214], [-0.728, 2.85, -16.095], [-5.94, 1.479, -14.216], [-3.819, 5.36, -14.205], [-2.05, 1.553, -13.937], [-0.047, 5.819, -13.942], [-5.999, 2.803, -12.099], [-8.012, 4.24, -12.05], [-4.035, 4.281, -12.019], [-2.046, 2.887, -11.937], [-6.023, 1.438, -10.044], [-1.994, 1.41, -9.995], [-8.001, 5.665, -10.038], [-4.025, 5.7, -10.02], [-6.017, 2.842, -8.025], [-2.004, 2.84, -8.011], [-4.012, 4.258, -8.024], [-8.018, 4.257, -8.02], [-4.01, 0.0, -6.015], [-6.015, 1.418, -6.015], [0.0, 0.0, -6.015], [-2.005, 1.418, -6.015], [-2.005, 2.835, -4.01], [-4.01, 4.253, -4.01], [-6.015, 2.835, -4.01], [0.0, 4.253, -4.01], [0.0, 0.0, -2.005], [-2.005, 1.418, -2.005], [-4.01, 0.0, -2.005], [-6.015, 1.418, -2.005], [-6.015, 2.835, 0.0], [0.0, 4.253, 0.0], [-2.005, 2.835, 0.0], [-4.01, 4.253, 0.0], [-4.01, 0.0, 2.005], [-6.015, 1.418, 2.005], [0.0, 0.0, 2.005], [-2.005, 1.418, 2.005], [-2.005, 2.835, 4.01], [-4.01, 4.253, 4.01], [-6.015, 2.835, 4.01], [0.0, 4.253, 4.01], [0.0, 0.0, 6.015], [-2.005, 1.418, 6.015], [-4.01, 0.0, 6.015], [-6.015, 1.418, 6.015], [-4.036, 4.29, 8.04], [-2.029, 2.887, 7.941], [-8.007, 4.279, 8.093], [-5.991, 2.818, 8.058], [-3.987, 5.622, 10.113], [-2.076, 1.477, 9.884], [-0.16, 5.594, 10.341], [-5.635, 1.777, 10.326], [0.042, 2.826, 10.763], [-3.813, 4.91, 12.484], [-3.176, 2.235, 12.412], [-6.342, 5.834, 12.502], [-5.814, 3.091, 12.598], [-0.781, 1.315, 12.942], [-0.52, 3.95, 13.069], [-4.537, 0.962, 14.78], [-4.515, 3.775, 14.919], [-1.821, 2.789, 14.977], [-7.12, 4.727, 14.968], [-1.887, 5.628, 14.925], [-7.099, 1.954, 14.956], [-0.45, 3.754, 17.196], [-5.779, 5.66, 17.156], [-3.116, 1.846, 17.152], [-0.428, 0.9, 17.167], [-5.777, 2.822, 17.169], [-3.115, 4.677, 17.138], [-7.093, 1.834, 19.421], [-4.406, 3.758, 19.39], [-1.727, 5.618, 19.421], [-7.086, 4.672, 19.416], [-4.411, 0.91, 19.355], [-1.729, 2.785, 19.403]]}}, {"contact_face": "(111)", "contact_strains_percent": [2.0, -0.1], "area_angstrom2": 90.9, "formula": "As52Ga49Rh29Sc35", "electron_barrier_eV": 0.37, "hole_barrier_eV": 0.85, "interface_energy_J_per_m2": 0.44, "rough_electron_barriers_at_the_semiconductors_upper_and_lower_faces_from_the_field_in_its_middle_eV": [0.32, 0.43], "k_mesh": [4, 2, 1], "largest_force_eV_per_angstrom": 0.082, "relaxation_settled": true, "thickest_mixed_layer_angstrom": 1.9, "contact_atoms": 64, "contact_atoms_over_3.6_angstrom_from_the_semiconductors": 32, "structure_from_the_learned_potential": {"lattice_angstrom": [[-8.019, 0.0, 0.0], [-4.01, -11.341, 0.0], [-4.247, -2.571, 37.206]], "species": ["Rh", "Rh", "Rh", "Rh", "Rh", "Sc", "Sc", "Sc", "Sc", "Sc", "Rh", "Rh", "Rh", "Rh", "Rh", "Ga", "Sc", "Sc", "Sc", "Sc", "As", "As", "As", "As", "Ga", "Sc", "As", "As", "As", "Ga", "Ga", "As", "Ga", "Ga", "Ga", "Ga", "Ga", "Ga", "As", "As", "As", "As", "Ga", "As", "Ga", "As", "Ga", "As", "Ga", "As", "Ga", "As", "Ga", "As", "Ga", "As", "Ga", "As", "Ga", "As", "Ga", "As", "Ga", "As", "Ga", "As", "Ga", "As", "Ga", "As", "Ga", "As", "Ga", "As", "Ga", "As", "Ga", "As", "Ga", "As", "Ga", "As", "Ga", "As", "Ga", "As", "Ga", "As", "Ga", "As", "Ga", "As", "Ga", "As", "Ga", "As", "Ga", "As", "As", "As", "As", "As", "Ga", "Ga", "Ga", "Ga", "Ga", "Ga", "As", "Ga", "Ga", "As", "As", "As", "As", "As", "Ga", "As", "As", "Ga", "Sc", "Sc", "Sc", "Sc", "Sc", "Ga", "Rh", "Rh", "Rh", "Rh", "Sc", "Sc", "Sc", "Sc", "Sc", "Rh", "Rh", "Rh", "Rh", "Rh", "Sc", "Sc", "Sc", "Sc", "Sc", "Rh", "Rh", "Rh", "Rh", "Rh", "Sc", "Sc", "Sc", "Sc", "Sc", "Rh", "Rh", "Rh", "Rh", "Rh", "Sc", "Sc", "Sc", "Sc", "Sc"], "cartesian_positions_angstrom": [[-5.864, -4.138, -16.002], [-9.872, -10.937, -15.84], [-1.863, -1.88, -15.843], [-9.889, -6.398, -15.825], [-5.901, -8.694, -15.76], [-3.231, -4.121, -15.076], [-7.136, -11.012, -14.9], [-7.232, -1.896, -14.852], [-3.262, -8.543, -14.775], [-7.198, -6.471, -14.783], [-8.497, -4.139, -14.232], [-4.541, -6.181, -14.171], [-4.526, -10.862, -14.088], [-8.582, -8.715, -14.04], [-4.589, -2.014, -14.079], [-5.921, -4.214, -13.52], [-9.837, -10.866, -13.244], [-9.897, -5.804, -12.868], [-1.8, -2.416, -12.801], [-5.935, -9.085, -12.681], [-3.547, -0.54, -12.218], [-7.823, -0.914, -12.085], [-7.789, -7.194, -12.034], [-4.07, -7.221, -12.0], [-9.934, -8.467, -11.852], [-5.567, -2.229, -11.594], [-2.011, -4.151, -10.354], [-6.021, -4.32, -10.083], [-5.999, -9.765, -10.013], [-8.051, -5.664, -10.04], [-3.982, -5.668, -10.051], [-10.032, -9.893, -9.877], [-0.078, 0.11, -9.877], [-3.937, 0.165, -9.83], [-1.996, -2.908, -8.105], [-6.034, -2.916, -8.04], [-5.988, -8.453, -7.988], [-10.003, -8.427, -7.937], [-4.015, -1.493, -8.043], [-8.023, -1.465, -8.019], [-8.009, -7.052, -8.016], [-3.98, -7.048, -8.017], [-8.019, -5.671, -6.015], [-10.024, -9.924, -6.015], [-4.01, -5.671, -6.015], [-6.015, -9.924, -6.015], [-4.01, 0.0, -6.015], [-6.015, -4.253, -6.015], [0.0, 0.0, -6.015], [-2.005, -4.253, -6.015], [-6.015, -2.835, -4.01], [-8.019, -7.088, -4.01], [-2.005, -2.835, -4.01], [-4.01, -7.088, -4.01], [-6.015, -8.506, -4.01], [-4.01, -1.418, -4.01], [-10.024, -8.506, -4.01], [-8.019, -1.418, -4.01], [-4.01, 0.0, -2.005], [-6.015, -4.253, -2.005], [0.0, 0.0, -2.005], [-2.005, -4.253, -2.005], [-4.01, -5.671, -2.005], [-6.015, -9.924, -2.005], [-8.019, -5.671, -2.005], [-10.024, -9.924, -2.005], [-6.015, -8.506, 0.0], [-4.01, -1.418, 0.0], [-10.024, -8.506, 0.0], [-8.019, -1.418, 0.0], [-2.005, -2.835, 0.0], [-4.01, -7.088, 0.0], [-6.015, -2.835, 0.0], [-8.019, -7.088, 0.0], [-4.01, -5.671, 2.005], [-6.015, -9.924, 2.005], [-8.019, -5.671, 2.005], [-10.024, -9.924, 2.005], [0.0, 0.0, 2.005], [-2.005, -4.253, 2.005], [-4.01, 0.0, 2.005], [-6.015, -4.253, 2.005], [-2.005, -2.835, 4.01], [-4.01, -7.088, 4.01], [-6.015, -2.835, 4.01], [-8.019, -7.088, 4.01], [-10.024, -8.506, 4.01], [-8.019, -1.418, 4.01], [-6.015, -8.506, 4.01], [-4.01, -1.418, 4.01], [0.0, 0.0, 6.015], [-2.005, -4.253, 6.015], [-4.01, 0.0, 6.015], [-6.015, -4.253, 6.015], [-8.019, -5.671, 6.015], [-10.024, -9.924, 6.015], [-4.01, -5.671, 6.015], [-6.015, -9.924, 6.015], [-3.996, -1.476, 7.991], [-4.012, -7.067, 8.006], [-8.052, -1.493, 8.013], [-7.997, -7.047, 8.025], [-10.023, -8.43, 7.953], [-6.019, -2.838, 8.022], [-6.005, -8.494, 8.025], [-2.015, -2.929, 8.093], [-3.949, 0.156, 9.767], [-0.109, 0.046, 9.872], [-10.078, -9.963, 9.837], [-3.991, -5.691, 10.014], [-8.057, -5.644, 10.037], [-6.011, -9.794, 10.062], [-5.945, -4.177, 10.145], [-2.01, -4.181, 10.332], [-8.049, -7.395, 11.871], [-3.82, -0.899, 11.938], [-10.166, -8.708, 11.911], [-4.262, -7.286, 12.052], [-8.278, -0.823, 12.161], [-5.006, -2.963, 12.314], [-10.153, -5.889, 12.731], [-6.286, -5.265, 12.697], [-6.147, -9.137, 12.785], [-2.048, -2.568, 12.852], [-6.032, 0.079, 13.096], [-7.204, -2.633, 13.749], [-3.497, -9.034, 14.024], [-3.568, -4.369, 14.11], [-3.421, 0.194, 14.137], [-7.518, -6.737, 14.219], [-0.808, 0.029, 14.804], [-8.823, -8.906, 14.846], [-4.732, -6.768, 14.896], [-4.679, -2.151, 14.992], [-8.796, -4.49, 15.072], [-6.1, -9.006, 15.78], [-6.126, 0.086, 15.8], [-6.141, -4.473, 15.844], [-2.092, -2.175, 15.854], [-10.164, -6.682, 15.83], [-3.478, -4.454, 16.805], [-7.442, -2.163, 16.722], [-3.431, 0.131, 16.794], [-3.458, -9.022, 16.724], [-7.41, -6.75, 16.835], [-4.807, -2.16, 17.684], [-0.758, 0.071, 17.66], [-8.798, -8.992, 17.64], [-4.775, -6.744, 17.668], [-8.791, -4.42, 17.701], [-10.131, -6.732, 18.547], [-6.112, -4.43, 18.602], [-2.108, -2.152, 18.603], [-6.134, 0.083, 18.621], [-6.091, -9.019, 18.605], [-3.443, -4.428, 19.537], [-7.454, -2.169, 19.509], [-3.45, 0.087, 19.565], [-3.438, -9.004, 19.532], [-7.453, -6.721, 19.483], [-8.806, -9.019, 20.395], [-4.755, -6.737, 20.383], [-8.801, -4.419, 20.403], [-4.765, -2.157, 20.466], [-0.771, 0.096, 20.485]]}, "structure_relaxed_in_r2scan": {"lattice_angstrom": [[-8.019, 0.0, 0.0], [-4.01, -11.341, 0.0], [-4.282, -2.584, 37.226]], "species": ["Rh", "Rh", "Rh", "Rh", "Rh", "Sc", "Sc", "Sc", "Sc", "Sc", "Rh", "Rh", "Rh", "Rh", "Rh", "Ga", "Sc", "Sc", "Sc", "Sc", "As", "As", "As", "As", "Ga", "Sc", "As", "As", "As", "Ga", "Ga", "As", "Ga", "Ga", "Ga", "Ga", "Ga", "Ga", "As", "As", "As", "As", "Ga", "As", "Ga", "As", "Ga", "As", "Ga", "As", "Ga", "As", "Ga", "As", "Ga", "As", "Ga", "As", "Ga", "As", "Ga", "As", "Ga", "As", "Ga", "As", "Ga", "As", "Ga", "As", "Ga", "As", "Ga", "As", "Ga", "As", "Ga", "As", "Ga", "As", "Ga", "As", "Ga", "As", "Ga", "As", "Ga", "As", "Ga", "As", "Ga", "As", "Ga", "As", "Ga", "As", "Ga", "As", "As", "As", "As", "As", "Ga", "Ga", "Ga", "Ga", "Ga", "Ga", "As", "Ga", "Ga", "As", "As", "As", "As", "As", "Ga", "As", "As", "Ga", "Sc", "Sc", "Sc", "Sc", "Sc", "Ga", "Rh", "Rh", "Rh", "Rh", "Sc", "Sc", "Sc", "Sc", "Sc", "Rh", "Rh", "Rh", "Rh", "Rh", "Sc", "Sc", "Sc", "Sc", "Sc", "Rh", "Rh", "Rh", "Rh", "Rh", "Sc", "Sc", "Sc", "Sc", "Sc", "Rh", "Rh", "Rh", "Rh", "Rh", "Sc", "Sc", "Sc", "Sc", "Sc"], "cartesian_positions_angstrom": [[-5.861, -4.124, -16.026], [-9.856, -10.927, -15.856], [-1.849, -1.885, -15.87], [-9.858, -6.389, -15.848], [-5.894, -8.689, -15.782], [-3.234, -4.12, -15.08], [-7.12, -11.031, -14.869], [-7.229, -1.9, -14.85], [-3.243, -8.526, -14.799], [-7.181, -6.456, -14.775], [-8.514, -4.127, -14.255], [-4.532, -6.148, -14.185], [-4.543, -10.787, -14.11], [-8.57, -8.744, -14.04], [-4.598, -2.05, -14.103], [-5.996, -4.232, -13.546], [-9.849, -10.875, -13.244], [-9.872, -5.807, -12.87], [-1.818, -2.436, -12.788], [-5.928, -9.085, -12.672], [-3.603, -0.588, -12.211], [-7.872, -0.863, -12.113], [-7.792, -7.207, -12.012], [-4.068, -7.214, -11.991], [-9.938, -8.458, -11.861], [-5.679, -2.281, -11.672], [-2.016, -4.143, -10.341], [-6.009, -4.319, -10.044], [-6.002, -9.774, -10.002], [-8.059, -5.641, -10.046], [-3.975, -5.671, -10.052], [-10.02, -9.894, -9.887], [-0.067, 0.121, -9.883], [-3.936, 0.144, -9.841], [-1.99, -2.904, -8.11], [-6.025, -2.906, -8.039], [-5.991, -8.446, -7.995], [-10.002, -8.431, -7.95], [-4.009, -1.485, -8.023], [-8.015, -1.461, -8.017], [-8.012, -7.043, -8.021], [-3.977, -7.046, -8.011], [-8.019, -5.671, -6.015], [-10.024, -9.924, -6.015], [-4.01, -5.671, -6.015], [-6.015, -9.924, -6.015], [-4.01, 0.0, -6.015], [-6.015, -4.253, -6.015], [0.0, 0.0, -6.015], [-2.005, -4.253, -6.015], [-6.015, -2.835, -4.01], [-8.019, -7.088, -4.01], [-2.005, -2.835, -4.01], [-4.01, -7.088, -4.01], [-6.015, -8.506, -4.01], [-4.01, -1.418, -4.01], [-10.024, -8.506, -4.01], [-8.019, -1.418, -4.01], [-4.01, 0.0, -2.005], [-6.015, -4.253, -2.005], [0.0, 0.0, -2.005], [-2.005, -4.253, -2.005], [-4.01, -5.671, -2.005], [-6.015, -9.924, -2.005], [-8.019, -5.671, -2.005], [-10.024, -9.924, -2.005], [-6.015, -8.506, 0.0], [-4.01, -1.418, 0.0], [-10.024, -8.506, 0.0], [-8.019, -1.418, 0.0], [-2.005, -2.835, 0.0], [-4.01, -7.088, 0.0], [-6.015, -2.835, 0.0], [-8.019, -7.088, 0.0], [-4.01, -5.671, 2.005], [-6.015, -9.924, 2.005], [-8.019, -5.671, 2.005], [-10.024, -9.924, 2.005], [0.0, 0.0, 2.005], [-2.005, -4.253, 2.005], [-4.01, 0.0, 2.005], [-6.015, -4.253, 2.005], [-2.005, -2.835, 4.01], [-4.01, -7.088, 4.01], [-6.015, -2.835, 4.01], [-8.019, -7.088, 4.01], [-10.024, -8.506, 4.01], [-8.019, -1.418, 4.01], [-6.015, -8.506, 4.01], [-4.01, -1.418, 4.01], [0.0, 0.0, 6.015], [-2.005, -4.253, 6.015], [-4.01, 0.0, 6.015], [-6.015, -4.253, 6.015], [-8.019, -5.671, 6.015], [-10.024, -9.924, 6.015], [-4.01, -5.671, 6.015], [-6.015, -9.924, 6.015], [-3.992, -1.468, 7.992], [-4.001, -7.061, 8.003], [-8.046, -1.49, 8.008], [-7.989, -7.041, 8.021], [-10.012, -8.428, 7.962], [-6.011, -2.84, 8.033], [-5.998, -8.486, 8.025], [-2.014, -2.928, 8.1], [-3.946, 0.168, 9.78], [-0.1, 0.04, 9.882], [-10.078, -9.958, 9.84], [-3.956, -5.687, 10.02], [-8.033, -5.634, 10.043], [-5.999, -9.788, 10.046], [-5.918, -4.181, 10.146], [-1.984, -4.171, 10.323], [-8.036, -7.403, 11.845], [-3.797, -0.904, 11.932], [-10.165, -8.688, 11.909], [-4.281, -7.266, 12.05], [-8.281, -0.796, 12.174], [-5.007, -2.949, 12.297], [-10.134, -5.91, 12.791], [-6.3, -5.25, 12.736], [-6.168, -9.129, 12.781], [-2.043, -2.592, 12.842], [-6.007, 0.062, 13.087], [-7.226, -2.646, 13.692], [-3.472, -9.048, 14.001], [-3.578, -4.37, 14.121], [-3.391, 0.24, 14.109], [-7.528, -6.738, 14.22], [-0.804, 0.017, 14.784], [-8.824, -8.915, 14.844], [-4.759, -6.774, 14.898], [-4.707, -2.171, 14.979], [-8.791, -4.477, 15.092], [-6.103, -9.013, 15.794], [-6.124, 0.085, 15.802], [-6.14, -4.475, 15.848], [-2.108, -2.184, 15.85], [-10.174, -6.686, 15.817], [-3.481, -4.454, 16.814], [-7.452, -2.155, 16.718], [-3.434, 0.123, 16.779], [-3.465, -9.026, 16.72], [-7.43, -6.759, 16.841], [-4.796, -2.161, 17.687], [-0.767, 0.072, 17.67], [-8.806, -9.005, 17.643], [-4.786, -6.744, 17.656], [-8.798, -4.421, 17.715], [-10.142, -6.738, 18.538], [-6.128, -4.43, 18.609], [-2.115, -2.145, 18.606], [-6.148, 0.077, 18.627], [-6.101, -9.028, 18.605], [-3.451, -4.436, 19.541], [-7.463, -2.17, 19.514], [-3.463, 0.085, 19.569], [-3.447, -9.009, 19.531], [-7.475, -6.729, 19.478], [-8.824, -9.017, 20.397], [-4.782, -6.746, 20.38], [-8.816, -4.409, 20.406], [-4.786, -2.168, 20.476], [-0.78, 0.09, 20.511]]}}, {"contact_face": "(210)", "contact_strains_percent": [2.0, -3.2], "area_angstrom2": 68.2, "formula": "As42Ga41Rh24Sc28", "electron_barrier_eV": 0.29, "hole_barrier_eV": 0.94, "interface_energy_J_per_m2": 0.58, "rough_electron_barriers_at_the_semiconductors_upper_and_lower_faces_from_the_field_in_its_middle_eV": [0.21, 0.37], "k_mesh": [4, 4, 1], "largest_force_eV_per_angstrom": 0.069, "relaxation_settled": true, "thickest_mixed_layer_angstrom": 2.4, "contact_atoms": 52, "contact_atoms_over_3.6_angstrom_from_the_semiconductors": 24, "structure_from_the_learned_potential": {"lattice_angstrom": [[4.01, 5.671, 0.0], [-8.019, 5.671, 0.0], [-3.872, 0.081, 40.208]], "species": ["Sc", "Sc", "Sc", "Rh", "Rh", "Rh", "Sc", "Sc", "Sc", "Rh", "Rh", "Rh", "Ga", "Sc", "Sc", "Ga", "Ga", "As", "As", "Sc", "As", "As", "As", "As", "Ga", "Ga", "Ga", "Ga", "Ga", "Ga", "As", "As", "As", "Ga", "As", "Ga", "As", "Ga", "As", "Ga", "As", "Ga", "As", "Ga", "As", "Ga", "As", "Ga", "As", "Ga", "As", "Ga", "As", "Ga", "As", "Ga", "As", "Ga", "As", "Ga", "As", "Ga", "As", "Ga", "As", "Ga", "As", "Ga", "As", "Ga", "As", "Ga", "As", "Ga", "As", "As", "As", "As", "Ga", "Ga", "Ga", "Ga", "As", "Ga", "Ga", "As", "As", "As", "Ga", "Ga", "As", "As", "Ga", "Sc", "Sc", "Ga", "Ga", "As", "Rh", "Sc", "Sc", "As", "As", "Rh", "Rh", "Sc", "Sc", "Sc", "Rh", "Rh", "Rh", "Sc", "Sc", "Sc", "Rh", "Rh", "Rh", "Sc", "Sc", "Sc", "Rh", "Rh", "Rh", "Sc", "Sc", "Sc", "Rh", "Rh", "Rh", "Sc", "Sc", "Sc", "Rh", "Rh", "Rh"], "cartesian_positions_angstrom": [[-0.629, 1.768, -16.367], [-3.324, 3.735, -16.389], [-5.957, 5.61, -16.279], [-0.771, 4.476, -15.726], [-6.077, 8.227, -15.56], [-3.461, 6.364, -15.541], [-0.944, 7.115, -14.913], [-3.597, 8.983, -14.811], [1.741, 5.201, -14.559], [-2.334, 2.218, -14.316], [-5.0, 4.065, -14.251], [-7.623, 6.071, -14.064], [0.167, 2.968, -13.883], [-2.409, 4.732, -13.492], [-5.379, 6.767, -13.072], [-2.361, 8.444, -12.337], [-1.059, 1.405, -12.335], [-0.04, 4.936, -12.323], [-4.364, 9.958, -12.256], [0.259, 7.576, -11.993], [-4.382, 4.44, -11.791], [-6.105, 7.21, -10.218], [-2.002, 7.163, -10.058], [2.069, 7.02, -9.958], [-3.902, 11.184, -10.047], [-0.008, 5.553, -9.948], [-4.112, 5.87, -9.852], [-6.009, 8.425, -8.087], [-1.99, 8.52, -8.002], [-2.002, 2.864, -7.991], [-4.015, 9.864, -8.013], [-4.005, 4.27, -8.008], [0.022, 4.202, -7.977], [-4.01, 5.671, -6.015], [-2.005, 7.088, -6.015], [0.0, 0.0, -6.015], [-6.015, 7.088, -6.015], [0.0, 5.671, -6.015], [-2.005, 1.418, -6.015], [-2.005, 8.506, -4.01], [-4.01, 4.253, -4.01], [2.005, 2.835, -4.01], [-4.01, 9.924, -4.01], [-2.005, 2.835, -4.01], [0.0, 4.253, -4.01], [-4.01, 5.671, -2.005], [-2.005, 7.088, -2.005], [0.0, 0.0, -2.005], [-6.015, 7.088, -2.005], [0.0, 5.671, -2.005], [-2.005, 1.418, -2.005], [-2.005, 8.506, 0.0], [-4.01, 4.253, 0.0], [2.005, 2.835, 0.0], [-4.01, 9.924, 0.0], [-2.005, 2.835, 0.0], [0.0, 4.253, 0.0], [-4.01, 5.671, 2.005], [-2.005, 7.088, 2.005], [0.0, 0.0, 2.005], [-6.015, 7.088, 2.005], [0.0, 5.671, 2.005], [-2.005, 1.418, 2.005], [-2.005, 8.506, 4.01], [-4.01, 4.253, 4.01], [2.005, 2.835, 4.01], [-4.01, 9.924, 4.01], [-2.005, 2.835, 4.01], [0.0, 4.253, 4.01], [-4.01, 5.671, 6.015], [-2.005, 7.088, 6.015], [0.0, 0.0, 6.015], [-6.015, 7.088, 6.015], [0.0, 5.671, 6.015], [-2.005, 1.418, 6.015], [-4.045, 9.872, 8.004], [-3.97, 4.264, 8.037], [-0.018, 4.271, 8.05], [-6.064, 8.515, 7.956], [-1.974, 8.521, 8.024], [-1.999, 2.818, 8.036], [-3.974, 5.777, 9.962], [-6.093, 6.973, 9.838], [-4.116, 11.281, 9.981], [0.062, 5.665, 10.071], [1.989, 7.156, 10.133], [-1.916, 7.163, 10.136], [-4.189, 9.786, 11.968], [-1.914, 8.879, 11.993], [-6.258, 8.022, 11.974], [0.158, 4.159, 12.111], [-3.888, 4.697, 12.174], [-2.016, 2.819, 12.26], [-1.431, 5.766, 13.393], [-4.395, 7.476, 13.766], [3.208, 4.877, 14.225], [1.55, 7.091, 14.338], [-1.888, 8.112, 14.412], [0.726, 4.757, 14.61], [0.344, 2.152, 14.658], [-3.883, 4.098, 14.886], [-5.66, 6.014, 15.584], [-1.385, 4.53, 15.76], [-5.475, 8.589, 15.96], [-3.099, 6.584, 16.076], [-3.023, 9.445, 16.525], [-0.426, 7.165, 16.592], [2.395, 5.712, 16.663], [-2.095, 2.606, 17.195], [-7.255, 6.543, 17.44], [-4.621, 4.46, 17.507], [0.515, 3.523, 17.843], [-4.745, 7.21, 18.174], [-2.166, 5.254, 18.269], [0.488, 6.039, 18.873], [-2.204, 7.904, 18.806], [-4.885, 9.86, 18.791], [-3.701, 2.956, 19.553], [-6.378, 4.902, 19.546], [-1.007, 1.198, 19.542], [-1.136, 3.789, 20.286], [-3.837, 5.663, 20.338], [-6.522, 7.618, 20.261], [-1.298, 6.424, 21.045], [-3.961, 8.326, 20.995], [1.39, 4.545, 20.974], [1.264, 7.18, 21.744], [-1.427, 9.066, 21.687], [-4.116, 10.983, 21.683], [-2.87, 4.166, 22.484], [-5.592, 6.077, 22.406], [-0.209, 2.28, 22.453], [-0.362, 4.9, 23.263], [-3.041, 6.796, 23.206], [-5.722, 8.709, 23.199]]}, "structure_relaxed_in_r2scan": {"lattice_angstrom": [[4.01, 5.671, 0.0], [-8.019, 5.671, 0.0], [-3.832, 0.099, 40.239]], "species": ["Sc", "Sc", "Sc", "Rh", "Rh", "Rh", "Sc", "Sc", "Sc", "Rh", "Rh", "Rh", "Ga", "Sc", "Sc", "Ga", "Ga", "As", "As", "Sc", "As", "As", "As", "As", "Ga", "Ga", "Ga", "Ga", "Ga", "Ga", "As", "As", "As", "Ga", "As", "Ga", "As", "Ga", "As", "Ga", "As", "Ga", "As", "Ga", "As", "Ga", "As", "Ga", "As", "Ga", "As", "Ga", "As", "Ga", "As", "Ga", "As", "Ga", "As", "Ga", "As", "Ga", "As", "Ga", "As", "Ga", "As", "Ga", "As", "Ga", "As", "Ga", "As", "Ga", "As", "As", "As", "As", "Ga", "Ga", "Ga", "Ga", "As", "Ga", "Ga", "As", "As", "As", "Ga", "Ga", "As", "As", "Ga", "Sc", "Sc", "Ga", "Ga", "As", "Rh", "Sc", "Sc", "As", "As", "Rh", "Rh", "Sc", "Sc", "Sc", "Rh", "Rh", "Rh", "Sc", "Sc", "Sc", "Rh", "Rh", "Rh", "Sc", "Sc", "Sc", "Rh", "Rh", "Rh", "Sc", "Sc", "Sc", "Rh", "Rh", "Rh", "Sc", "Sc", "Sc", "Rh", "Rh", "Rh"], "cartesian_positions_angstrom": [[-0.669, 1.755, -16.344], [-3.341, 3.724, -16.378], [-5.981, 5.61, -16.287], [-0.794, 4.482, -15.731], [-6.102, 8.238, -15.581], [-3.486, 6.357, -15.564], [-0.968, 7.096, -14.891], [-3.618, 8.97, -14.843], [1.679, 5.208, -14.524], [-2.369, 2.214, -14.31], [-5.03, 4.092, -14.247], [-7.597, 6.054, -14.063], [0.126, 2.982, -13.901], [-2.399, 4.732, -13.466], [-5.395, 6.801, -13.064], [-2.38, 8.417, -12.373], [-1.057, 1.423, -12.361], [-0.039, 4.903, -12.273], [-4.371, 9.95, -12.268], [0.24, 7.569, -11.98], [-4.399, 4.444, -11.792], [-6.077, 7.21, -10.205], [-1.978, 7.165, -10.045], [2.1, 7.003, -9.956], [-3.876, 11.168, -10.064], [0.008, 5.568, -9.92], [-4.086, 5.872, -9.848], [-6.001, 8.436, -8.088], [-1.972, 8.517, -8.014], [-1.984, 2.859, -8.015], [-4.001, 9.869, -7.998], [-3.987, 4.27, -8.0], [0.032, 4.206, -7.953], [-4.01, 5.671, -6.015], [-2.005, 7.088, -6.015], [0.0, 0.0, -6.015], [-6.015, 7.088, -6.015], [0.0, 5.671, -6.015], [-2.005, 1.418, -6.015], [-2.005, 8.506, -4.01], [-4.01, 4.253, -4.01], [2.005, 2.835, -4.01], [-4.01, 9.924, -4.01], [-2.005, 2.835, -4.01], [0.0, 4.253, -4.01], [-4.01, 5.671, -2.005], [-2.005, 7.088, -2.005], [0.0, 0.0, -2.005], [-6.015, 7.088, -2.005], [0.0, 5.671, -2.005], [-2.005, 1.418, -2.005], [-2.005, 8.506, 0.0], [-4.01, 4.253, 0.0], [2.005, 2.835, 0.0], [-4.01, 9.924, 0.0], [-2.005, 2.835, 0.0], [0.0, 4.253, 0.0], [-4.01, 5.671, 2.005], [-2.005, 7.088, 2.005], [0.0, 0.0, 2.005], [-6.015, 7.088, 2.005], [0.0, 5.671, 2.005], [-2.005, 1.418, 2.005], [-2.005, 8.506, 4.01], [-4.01, 4.253, 4.01], [2.005, 2.835, 4.01], [-4.01, 9.924, 4.01], [-2.005, 2.835, 4.01], [0.0, 4.253, 4.01], [-4.01, 5.671, 6.015], [-2.005, 7.088, 6.015], [0.0, 0.0, 6.015], [-6.015, 7.088, 6.015], [0.0, 5.671, 6.015], [-2.005, 1.418, 6.015], [-4.047, 9.874, 7.99], [-3.964, 4.272, 8.034], [-0.026, 4.269, 8.039], [-6.069, 8.508, 7.97], [-1.973, 8.529, 8.031], [-2.0, 2.805, 8.052], [-3.964, 5.781, 9.978], [-6.094, 6.961, 9.829], [-4.124, 11.274, 9.979], [0.04, 5.636, 10.093], [1.974, 7.137, 10.124], [-1.916, 7.176, 10.114], [-4.22, 9.769, 11.945], [-1.952, 8.857, 12.013], [-6.279, 8.01, 11.97], [0.124, 4.126, 12.096], [-3.92, 4.662, 12.16], [-2.047, 2.79, 12.266], [-1.439, 5.722, 13.412], [-4.399, 7.51, 13.774], [3.156, 4.917, 14.176], [1.55, 7.044, 14.312], [-1.875, 8.092, 14.423], [0.686, 4.714, 14.617], [0.399, 2.099, 14.628], [-3.878, 4.085, 14.895], [-5.63, 6.044, 15.597], [-1.4, 4.491, 15.769], [-5.444, 8.62, 15.964], [-3.118, 6.572, 16.036], [-3.011, 9.466, 16.511], [-0.424, 7.112, 16.586], [2.43, 5.737, 16.65], [-2.162, 2.612, 17.177], [-7.186, 6.526, 17.482], [-4.636, 4.516, 17.494], [0.526, 3.54, 17.809], [-4.719, 7.244, 18.182], [-2.173, 5.266, 18.273], [0.496, 6.034, 18.855], [-2.186, 7.928, 18.807], [-4.865, 9.892, 18.802], [-3.705, 2.969, 19.551], [-6.361, 4.913, 19.553], [-0.998, 1.225, 19.536], [-1.132, 3.8, 20.301], [-3.827, 5.677, 20.339], [-6.512, 7.632, 20.272], [-1.282, 6.437, 21.055], [-3.934, 8.344, 21.02], [1.402, 4.563, 20.969], [1.274, 7.196, 21.76], [-1.405, 9.077, 21.709], [-4.105, 11.004, 21.712], [-2.867, 4.186, 22.51], [-5.575, 6.093, 22.425], [-0.196, 2.302, 22.462], [-0.331, 4.906, 23.267], [-3.032, 6.818, 23.204], [-5.705, 8.728, 23.211]]}}], "notes_on_the_results": {"notes": ["in cell 2 the two interfaces together are rich in the semiconductor's anions, as the search could choose among a face's endings and add atoms; a real contact with fewer to draw on could have another barrier", "at electron barriers under 0.23 eV the Fermi level is inside r²SCAN's own conduction band, whose electrons may hold the barrier up", "in 3 of its 4 cells the two crystals have mixed, so the interface isn't abrupt: the barrier there is that of the mixed layer found, and not of the contact's own crystal and face, and the interface energy includes the heat of that reaction, as far as this thin cell and short search let it go", "the search could add or remove atoms at the chemical potentials given, as if from a reservoir, and the interface energy includes what that gained; had the two crystals been their only source, with pure elements left over, the same cells would give 1.10 J/m², or less if those elements reacted in turn", "the calculated gap is 0.2 to 0.4 eV narrower than the measured one"]}, "run_times": ["structure search with the learned potential PET-MAD, 5 runs (89 to 182 atoms): 392 to 934 s each on 16 vCPUs (AMD EPYC, Intel Xeon).", "r²SCAN relaxation in our DFT code, 4 runs (89 to 173 atoms): 94 to 481 s each on 16 vCPUs (AMD EPYC, Intel Xeon).", "r²SCAN single point in our DFT code (173 atoms): 396 s on 60 vCPUs (Intel Xeon).", "r²SCAN single point in our DFT code (89 atoms): 135 s on 16 vCPUs (AMD EPYC).", "r²SCAN single point in our DFT code, 2 runs (135 to 165 atoms): 170 to 284 s each on 60 vCPUs (AMD EPYC, Intel Xeon)."]}